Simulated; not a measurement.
{"formula": "CsKHgS2", "space_group": "Cmme", "property": "band gap", "method": {"name": "HSE06, without phonons or spin–orbit coupling, but for the values that name the coupling", "program": "dft", "known_error": "In our tests on 150 semiconductors to which it gave 1 to 4 eV, HSE06 missed the measured gap by 0.3 eV on average, and was up to about 1 eV too narrow in ionic ones."}, "notes": ["The change that spin–orbit coupling makes to the gap is from HSE06 made self-consistent with it."], "values": {"band_gap_eV": 3.23, "gap_type": "direct", "valence_top_at": "Γ", "conduction_bottom_at": "Γ", "least_direct_gap_eV": 3.23, "band_gap_with_spin_orbit_eV": 3.22, "least_direct_gap_with_spin_orbit_eV": 3.22}, "structure": {"cell": {"a": 6.831, "b": 15.022, "c": 6.522}, "sites": [["Cs", "4g", 0, 0.25, 0.2684], ["K", "4a", 0.25, 0, 0], ["Hg", "4d", 0, 0, 0.5], ["S", "8m", 0, 0.1211, 0.7241]], "relaxed_in": "r²SCAN+rVV10", "starting_structure": "a calculated one from the Alexandria database"}, "ground_state": {"method": "r²SCAN+rVV10", "program": "dft", "energy_above_hull_meV_per_atom": 51, "band_gap_eV": 2.55, "band_gap_with_spin_orbit_eV": 2.53, "magnetic_order": "none"}, "run_times": {"this_property": ["HSE06 single point with band energies (10 atoms, 36 k-points, bands at 6 k-points): 26 s on 16 vCPUs (Intel Xeon).", "HSE06 single point (10 atoms, 3×3×3 k-mesh): 14 s on 16 vCPUs (Intel Xeon).", "HSE06+SOC single point (10 atoms, 3×3×3 k-mesh): 34 s on 16 vCPUs (AMD EPYC).", "Together these used 20 vCPU-minutes."]}}